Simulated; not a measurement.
{"formula": "FeCo5Zn2B2", "space_group": "P4/mbm", "property": "magnetic ground state among collinear orders", "method": {"name": "r²SCAN", "program": "dft", "known_error": "On metals of V to Ni other than oxides and halides in our tests, it told rightly whether a magnet has a net moment or is an antiferromagnet in 82 of 96, made strong magnets' net moments 14% too large on average, and gave moments to 13 of 22 that have no magnetic order. Its competing phases and elements may have used any of our builds. Put on one zero, their energies agreed within 0.13 meV per atom in nine of ten, but about one magnetic run in fifty ended in another state."}, "notes": ["The moments are spins alone, and a site's is that within a sphere whose radius is about 0.4 of its atom's shortest bond.", "A label such as Co1 counts that element's sites, in the structure's order.", "r²SCAN puts the magnetic metals Cr, Fe and Co too low in energy beside many of their compounds, so one that has been made can seem unstable, most of all where that element is among its competing phases.", "Plain r²SCAN's moments in the antiferromagnetic metals that we tested were about right where the measured ones are large, but 1 to 2 μB too high where those are about 2 μB or less. Plain r²SCAN also gives moments, small or large, to many metals that have no magnetic order."], "caution": "Some of these results are doubtful; see the notes after them.", "structure": {"cell": {"a": 8.595, "c": 2.76}, "sites": [["Fe", "2a", 0, 0, 0], ["Co", "2c", 0, 0.5, 0.5], ["Co", "8j", 0.0692, 0.216, 0.5], ["Zn", "4g", 0.1771, 0.6771, 0], ["B", "4g", 0.3773, 0.8773, 0]], "relaxed_in": "r²SCAN", "starting_structure": "a calculated one from the Alexandria database"}, "values": {"magnetic_order": "antiferromagnetic", "kind_of_order_is_decided_in_this_method": true, "net_moment_μB_per_formula_unit": 0.0, "site_moments_μB": {"Fe": [3.02, -3.02], "Co1": [0.64, -0.64], "Co2": [1.1, -1.1]}, "list_of_orders": [{"order": "the ground state's order (spins opposed in none of the Co2–Fe pairs at 2.38 Å, all of the Co2–Co2 pairs at 2.64 Å, none of the Fe–Fe pairs at 2.73 Å and all at 6.09 Å)", "energy_meV_per_magnetic_atom": -4.1}, {"order": "parallel spins on Fe with Co1 opposed", "energy_meV_per_magnetic_atom": 0}, {"order": "spins opposed in all of the Fe–Fe pairs at 2.73 Å and all at 6.09 Å (no moment on Co)", "energy_meV_per_magnetic_atom": 85}]}, "ground_state": {"method": "r²SCAN", "program": "dft", "energy_above_hull_meV_per_atom": 141}, "notes_on_the_results": {"notes": ["By their coarse meshes of k-points, the list's energies can be several meV off.", "Spins are parallel out to 2.39 Å, and opposed in half of the Co1–Co2 pairs at 2.51 Å and in all of the Co2–Co2 pairs at 2.61 Å.", "This is the lowest state found from 55 collinear starts. The list's distances and energies, per Fe or Co atom, are from rougher runs with fewer k-points, on the structure relaxed from parallel spins. With the two compared states relaxed and with the full k-points, this state lies 9.1 meV per Fe or Co atom below the state whose large Fe spins are parallel. The list leaves out further states, from +90 up.", "In its magnetic order, a distortion strains the crystal by up to 0.8% and shifts atoms by up to 0.10 Å, which is averaged out in the structure that is given."]}}